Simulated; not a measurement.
{"formula": "Na2SO4·8H2O", "space_group": "P-1", "property": "Bader charges", "method": {"name": "r²SCAN+rVV10, with Bader's analysis of the density", "program": "our DFT code", "known_error": "In our tests on over 100 crystals, our DFT code's and VASP's mean charges of an element differed by 0.01 e in the median, and by about 0.3 e at most, in perchlorates, where our DFT code's match a calculation with all the electrons."}, "notes": ["Sites are numbered by element in the order of the structure's list, and are given only where an element's atoms differ by 0.05 e or more.", "A Bader charge is not an oxidation state: in a salt it's usually smaller, and in an alloy it also counts how the atoms share the space.", "Our own script averages the atoms' charges, and gives any maximum of the density on a bond between two like atoms of a non-metal or metalloid to those atoms.", "The remaining notes are on the crystal's structure and ground state.", "The gap in r²SCAN+rVV10 is typically 20 to 30% too narrow, by our tests."], "values": {"mean_charges_e": {"Na": 0.89, "H": 0.63, "S": 4.06, "O": -1.32}, "charges_of_unlike_sites_e": {"O1": -1.26, "O2": -1.43, "O3": -1.45, "O4": -1.29, "O5": -1.26, "O6": -1.26, "O7": -1.42, "O8": -1.25, "O9": -1.42, "O10": -1.26, "O11": -1.27, "O12": -1.27}, "mean_basin_volumes_Å3": {"Na": 8.4, "H": 1.8, "S": 3.5, "O": 17.3}}, "structure": {"cell": {"a": 7.857, "b": 8.042, "c": 8.196, "alpha": 85.75, "beta": 85.96, "gamma": 88.37}, "sites": [["Na", "1a", 0, 0, 0], ["Na", "1f", 0.5, 0, 0.5], ["Na", "2i", 0.1353, 0.5915, 0.8183], ["H", "2i", 0.0567, 0.6631, 0.508], ["H", "2i", 0.1132, 0.4024, 0.4046], ["H", "2i", 0.1252, 0.2526, 0.7129], ["H", "2i", 0.1369, 0.1176, 0.456], ["H", "2i", 0.1661, 0.9219, 0.6911], ["H", "2i", 0.1681, 0.9443, 0.391], ["H", "2i", 0.2034, 0.3094, 0.1012], ["H", "2i", 0.2502, 0.2409, 0.9345], ["H", "2i", 0.3021, 0.9147, 0.8178], ["H", "2i", 0.3084, 0.3097, 0.6407], ["H", "2i", 0.4003, 0.0918, 0.1501], ["H", "2i", 0.4178, 0.6605, 0.454], ["H", "2i", 0.4419, 0.6507, 0.9153], ["H", "2i", 0.4643, 0.9092, 0.1698], ["H", "2i", 0.4896, 0.3307, 0.3867], ["H", "2i", 0.4935, 0.4835, 0.8376], ["S", "2i", 0.2124, 0.6688, 0.204], ["O", "2i", 0.0323, 0.3116, 0.4069], ["O", "2i", 0.1075, 0.8236, 0.2147], ["O", "2i", 0.1322, 0.5499, 0.1059], ["O", "2i", 0.1837, 0.8838, 0.805], ["O", "2i", 0.1962, 0.0104, 0.48], ["O", "2i", 0.2199, 0.3226, 0.7305], ["O", "2i", 0.2286, 0.5909, 0.374], ["O", "2i", 0.2284, 0.2048, 0.0512], ["O", "2i", 0.3866, 0.7077, 0.1301], ["O", "2i", 0.4413, 0.5938, 0.8144], ["O", "2i", 0.4843, 0.2895, 0.5027], ["O", "2i", 0.4884, 0.0206, 0.2009]], "relaxed_in": "r²SCAN+rVV10", "starting_structure": "a calculated one from the Materials Project"}, "ground_state": {"method": "r²SCAN+rVV10", "program": "our DFT code", "energy_above_hull_meV_per_atom": 0, "magnetic_order": "none"}, "run_times": {"this_property": ["Our DFT code, r²SCAN+rVV10 single point with Bader charges (62 atoms, 90 k-points): 40 s on 16 vCPUs (AMD EPYC)."]}}